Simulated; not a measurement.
{"formula": "Li2IrO3", "space_group": "C2/m", "property": "the electronic and static permittivities, Born charges and optical vibrations at Γ", "method": {"name": "the dielectric response, starting from the crystal as relaxed in RPBE", "program": "our DFT code", "as_run": ["Our DFT code calculated the response to a field and the vibrations at Γ by perturbation theory in RPBE, for the relaxed crystal."], "in_general": "Perturbation theory gives the electronic permittivity and, except in most magnets, the Born charges. Where it can't take the ground state's functional, another stands in. Harmonic vibrations give the ions' part. Against measurements, r²SCAN's electronic permittivity was typically 5% off (HSE06's 2%), at worst 31% high or 66% low, and the top frequency 3%. Across 120 crystals, r²SCAN's static permittivity was typically 4% off below 20, and 21% above. Our DFT code gives the electrons' response and force constants. A repeat uses VASP. Our own scripts take slopes where runs give only forces or Berry phases, impose symmetry and sum rules, find the modes, and apply Gonze and Lee's formulas.", "caveats": ["In our tests r²SCAN's ε∞ was 7% above measurement in GaAs, but 29% in Cu₂O, whose band edge has d states."]}, "notes": ["Our DFT code calculated the response to a field and the vibrations at Γ by perturbation theory in RPBE, for the relaxed crystal."], "caution": "Some of these results are doubtful; see the notes after them.", "structure": {"cell": {"a": 5.392, "b": 8.573, "c": 5.306, "beta": 110.81}, "sites": [["Li", "2a", 0, 0, 0], ["Li", "2d", 0, 0.5, 0.5], ["Li", "4g", 0, 0.3371, 0], ["Ir", "4h", 0, 0.1554, 0.5], ["O", "4i", 0.255, 0, 0.7606], ["O", "8j", 0.256, 0.1753, 0.2831]], "relaxed_in": "RPBE", "starting_structure": "a calculated one from the Open Quantum Materials Database"}, "values": {"electronic_permittivity": null, "static_permittivity": null, "refractive_index": null, "birefringence": null, "lowest_optical_vibration_at_Γ_in_cm⁻¹": null, "highest_vibration_at_Γ_without_the_longitudinal_shift_in_cm⁻¹": null, "highest_vibration_at_Γ_with_the_longitudinal_shift_in_cm⁻¹": null}, "notes_on_the_results": {"notes": ["This tool's values are printed only as calculated, and are too unsure to count as results. In RPBE the least direct gap is only 0.26 eV, under our limit of 0.3 eV, below which the response to a field may not be converged.", "Electronic permittivity ε∞, with the ions held: 17.47 along b, and from 4.61 to 11.88 in the plane of a and c, with a mean of 11.32. Well below the gap and above the vibrations, the mean gives a refractive index of 3.364, and the birefringence is 2.034. In RPBE, whose gaps are usually too narrow, the least direct gap is only 0.26 eV, so the index and the figures that follow from it may be too large. In our tests r²SCAN's ε∞ was 7% above measurement in GaAs, but 29% in Cu₂O, whose band edge has d states.", "Born charges in e, as means over directions: Li1 +1.62 (principal values +1.15, +1.78 and +1.92), Li2 +1.12 (principal values +0.38, +1.23 and +1.76), Li3 +1.21 (principal values +0.65, +1.22 and +1.75), Ir +2.67 (principal values +0.84, +3.58 and +3.59), O1 −1.21 (principal values −1.71, −1.47 and −0.46), O2 −2.02 (principal values −3.48, −1.89 and −0.68).", "The static permittivity is too unsure to count as a result. A polar vibration, at 41i cm⁻¹, is too near zero to tell whether the crystal would distort, since for such a vibration a real frequency under 49 cm⁻¹ can't be told from an imaginary one. From the electrons and the real vibrations alone, the static permittivity would be 31.4 along b, and from 13.9 to 20.6 in the plane of a and c, with a mean of 22.0.", "Optical vibrations at Γ, without the longitudinal shift, run from 41i to 634 cm⁻¹, and number 33. The lowest one's kinetic energy is 95% Li, and the highest one's 99% O. With the field that a long polar wave brings, the highest frequency in any direction is 643 cm⁻¹, and that vibration's kinetic energy is 81% O.", "By site, the lowest vibration's kinetic energy is 69% Li3 and 23% Li1."], "on_the_method": {"caveats": ["This tool's values are printed only as calculated, and are too unsure to count as results.", "In RPBE, whose gaps are usually too narrow, the least direct gap is only 0.26 eV, so the index and the figures that follow from it may be too large.", "The static permittivity is too unsure to count as a result. A polar vibration, at 41i cm⁻¹, is too near zero to tell whether the crystal would distort, since for such a vibration a real frequency under 49 cm⁻¹ can't be told from an imaginary one."]}}, "run_times": {"this_calculation": ["Our DFT code, RPBE DFPT Γ-point phonons, permittivity and Born charges with their ground state (12 atoms, 384 k-points, further k-points of its own for the field's response): 60 s on 16 vCPUs (Intel Xeon)."]}}